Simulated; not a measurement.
{"formula": "Cs4Ca3PuCl12", "space_group": "Im-3m", "property": "magnetic ground state among collinear orders", "method": {"name": "r²SCAN+U (U = 1 eV on Pu)", "program": "dft", "known_error": "Our tests don't give its error for the magnetic order of a compound of Np or Pu, and it can choose the wrong order, or give one to a crystal that really has none."}, "notes": ["The moments are spins alone, and a site's is that within a sphere whose radius is about 0.4 of its atom's shortest bond.", "The values with spin–orbit coupling rest on a further run, with no atom moved and the spins started along c. All the others leave it out. A small change in an actinide's spin doesn't show that the coupling matters little.", "In our tests, r²SCAN+U put plutonium's dihalides, Pu₂Cl₅ and Pu₂Br₅ 40 to 110 meV per atom below mixtures of the metal and the trihalide. That is doubtful, since a study of the phase diagram of Pu and PuCl₃ found no lower chloride (Los Alamos report LADC-5728).", "The moments on plutonium are the spins alone, without the orbital moment, which opposes the spin and is usually as large or larger. The real moments on plutonium, and their order, may be quite different, or they may vanish. With five 5f electrons plutonium's real moment is about 1 μB at most, and with six it is zero, so a larger spin here doesn't mean a larger real moment.", "With spin–orbit coupling a gap in r²SCAN+U is usually too narrow, so it needn't be nearer the real one than the gap without."], "caution": "Some of these results are doubtful; see the notes after them.", "structure": {"cell": {"a": 10.948}, "sites": [["Cs", "8c", 0.25, 0.25, 0.25], ["Ca", "6b", 0, 0.5, 0.5], ["Pu", "2a", 0, 0, 0], ["Cl", "12d", 0.25, 0, 0.5], ["Cl", "12e", 0.2565, 0, 0]], "relaxed_in": "r²SCAN+U (U = 1 eV on Pu)", "starting_structure": "a calculated one from the Alexandria database"}, "values": {"magnetic_order": "ferromagnetic", "kind_of_order_is_decided_in_this_method": false, "net_moment_μB_per_formula_unit": 6.0, "magnetisation_T": 0.11, "site_moments_μB": {"Pu": 5.44}, "with_spin_orbit": {"sizes_of_spin_moments_μB": {"Pu": 5.27}, "net_spin_moment_μB_per_formula_unit": 5.86}, "without_it_on_the_same_k_points": {"sizes_of_spin_moments_μB": {"Pu": 5.44}, "net_spin_moment_μB_per_formula_unit": 6.0}, "list_of_orders": [{"order": "spins opposed in all of the Pu–Pu pairs at 9.47 Å and all at 9.49 Å", "energy_meV_per_magnetic_atom": -0.7}, {"order": "spins opposed in none of the Pu–Pu pairs at 9.47 Å and 2/3 at 9.49 Å", "energy_meV_per_magnetic_atom": -0.2}, {"order": "spins opposed in all of the Pu–Pu pairs at 9.47 Å and 1/3 at 9.49 Å", "energy_meV_per_magnetic_atom": -0.2}, {"order": "parallel spins", "energy_meV_per_magnetic_atom": 0}]}, "ground_state": {"method": "r²SCAN+U", "program": "dft", "energy_above_hull_meV_per_atom": 5}, "notes_on_the_results": {"notes": ["By their coarse meshes of k-points, the list's energies can be several meV off.", "The lowest calculated mixture of competing phases rests on the fitted energy of Pu, with which that metal's compounds can be off by 1 eV for each of its atoms. Alloys and other metal-rich compounds of Pu are left out in r²SCAN+U, and one of them might lower the mixture.", "The magnetic order is undecided, since the lowest states are too close to rank with confidence. One of them has opposed spins and no net moment, and the values are for another. The spins lie 9.5 Å or more apart and hardly couple, so they would be paramagnetic at all but the lowest temperatures.", "This is the lowest state found from four collinear starts. The list's distances and energies, per Pu, are from rougher runs with fewer k-points, on the structure relaxed from parallel spins. With the full k-points, and relaxed only where that promised a gain, the best other state lies within 0.1 meV per Pu of it. In the rougher runs, an opposed order at −0.2 meV per Pu has a gap in r²SCAN+U that is 0.06 eV wider than parallel spins'.", "An order of the f orbitals shifts atoms by up to 0.02 Å, which is averaged out in the structure that is given.", "The electrons with a U may settle in several states, and this is the lowest that a search found in this cell. The orbitals with a U have less symmetry than the starting structure, and the atoms were free to follow. A run that starts from free atoms' orbitals, with high parallel spins, ends instead in a metal. That lies 31 meV per atom above the lowest state that a search of the orbitals finds, with both on a starting guess that a learned potential had relaxed and DFT hadn't."]}}